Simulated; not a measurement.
{"formula": "CaLa2YRh", "space_group": "P4/mmm", "property": "Bader charges", "method": {"name": "r²SCAN, with Bader's analysis of the density", "program": "our DFT code", "known_error": "In our tests on over 100 crystals, our DFT code's and VASP's mean charges of an element differed by 0.01 e in the median, and by about 0.3 e at most, in perchlorates, where our DFT code's match a calculation with all the electrons."}, "notes": ["A Bader charge is not an oxidation state: in a salt it's usually smaller, and in an alloy it also counts how the atoms share the space.", "Our own script averages the atoms' charges, and gives any maximum of the density on a bond between two like atoms of a non-metal or metalloid to those atoms.", "Electrons between the atoms, as in an electride, count as an atom's unless the density has a maximum there."], "values": {"mean_charges_e": {"Ca": 0.9, "La": 0.62, "Y": 0.49, "Rh": -2.54}, "mean_basin_volumes_Å3": {"Ca": 24.9, "La": 37.4, "Y": 38.2, "Rh": 39.9}, "electrons_outside_the_atoms_per_formula_unit": 0.09}, "structure": {"cell": {"a": 5.621, "c": 5.67}, "sites": [["Ca", "1a", 0, 0, 0], ["La", "2e", 0, 0.5, 0.5], ["Y", "1c", 0.5, 0.5, 0], ["Rh", "1d", 0.5, 0.5, 0.5]], "relaxed_in": "r²SCAN", "starting_structure": "a calculated one from the Alexandria database"}, "ground_state": {"method": "r²SCAN", "program": "our DFT code", "energy_above_hull_meV_per_atom": 86, "magnetic_order": "none"}, "notes_on_the_results": {"notes": ["The density has maxima away from the nuclei, whose 0.09 electrons per formula unit belong to no atom."]}, "run_times": {"this_property": ["Our DFT code, r²SCAN single point with Bader charges (5 atoms, 490 k-points): 30 s on 4 vCPUs (Intel Xeon)."]}}